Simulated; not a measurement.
{"formula": "Y2Ir4CuGe3", "space_group": "P-4m2", "property": "Mössbauer parameters", "of": {"nucleus": "193Ir"}, "method": {"name": "r²SCAN", "program": "dft", "known_error": "These runs use's own PAW data, which differ from the ground state's."}, "notes": ["Spin–orbit coupling is left out, which can move the gradients at and beside Ir. In our tests it moved some heavy elements' by next to nothing, and Bi's in Bi₂Se₃ by over half.", "Where the asymmetry is near 1, the signs and Vzz's axis say little."], "values": {"sites": {"Ir1": {"isomer_shift_mm_per_s": -0.46, "quadrupole_splitting_mm_per_s": 1.99, "Vzz_1e21_V_per_m2": 12.9, "asymmetry": 0, "Vzz_axis": "along c"}, "Ir2": {"isomer_shift_mm_per_s": -0.5, "quadrupole_splitting_mm_per_s": 2.04, "Vzz_1e21_V_per_m2": 13.2, "asymmetry": 0, "Vzz_axis": "along c"}, "Ir3": {"isomer_shift_mm_per_s": 0.97, "quadrupole_splitting_mm_per_s": 1.94, "Vzz_1e21_V_per_m2": 11.3, "asymmetry": 0.82, "Vzz_axis": "at right angles to c"}}, "mean_isomer_shift_mm_per_s": 0.25}, "structure": {"cell": {"a": 4.127, "c": 10.24}, "sites": [["Y", "2g", 0, 0.5, 0.2531], ["Ir", "1a", 0, 0, 0], ["Ir", "1b", 0.5, 0.5, 0], ["Ir", "2g", 0, 0.5, 0.6343], ["Cu", "1c", 0.5, 0.5, 0.5], ["Ge", "1d", 0, 0, 0.5], ["Ge", "2g", 0, 0.5, 0.8682]], "relaxed_in": "r²SCAN", "starting_structure": "a calculated one from the Alexandria database"}, "ground_state": {"method": "r²SCAN", "program": "dft", "energy_above_hull_meV_per_atom": 49, "magnetic_order": "none"}, "notes_on_the_results": {"notes": ["The parameters are for atoms at rest. Velocities are for the γ ray of 73 keV. The splitting has the sign of eQVzz, for the ground level's tabulated quadrupole moment Q of +751 mb (Stone, IAEA, INDC(NDS)-0833, 2021). A site's number counts its element's sites in the structure's order.", "By Löwdin's projections in the DFT code, Ir1's d orbitals hold 8.10 electrons, and dxy + dx²−y² − (dxz + dyz)/2 − dz² is −0.15, with z along the axis of Vzz; Ir2's d orbitals hold 8.11 electrons, and dxy + dx²−y² − (dxz + dyz)/2 − dz² is −0.17, with z along the axis of Vzz; Ir3's d orbitals hold 8.24 electrons, and dxy + dx²−y² − (dxz + dyz)/2 − dz² is −0.14, with z along the axis of Vzz. These counts move charge from anions to cations, so they compare only between sites with like neighbours, and to about 0.03 electron. A positive imbalance makes Vzz more positive, but uneven p orbitals, which aren't counted, often outweigh it.", "The isomer shift is against Ir metal, from the density at the nucleus by a straight line that is fitted to the measured shifts of 7 sites. So few sites make the known error itself unsure, and five of them are complex ions, which we calculated in salts of our own choice."]}, "run_times": {"this_property": ["r²SCAN single point with electric field gradients (10 atoms, 2,250 k-points): 2.9 min on 4 vCPUs (Intel Xeon).", "r²SCAN single point with electric field gradients on a coarser k-mesh as a check (10 atoms, 1,024 k-points): 1.8 min on 4 vCPUs (Intel Xeon).", "r²SCAN single point (10 atoms, 486 k-points): 37 s on 4 vCPUs (AMD EPYC).", "Together these used 21 vCPU-minutes."]}}